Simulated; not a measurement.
{"formula": "Ba3Ta2O8", "space_group": "R-3m", "property": "surface energy and band edges", "of": {"face": "(0 1 -1 2)", "termination": "O, with Ba at 0.31 Å beneath it as cut"}, "method": {"name": "r²SCAN on a slab, with HSE06 for the band edges that are marked so", "program": "dft", "known_error": "In our tests on ten faces, ionisation energies were on average 0.4 eV off in HSE06 and 0.8 in r²SCAN, and up to 1.1 and 1.7 too low (MgO), and seven faces' affinities 0.3 and 0.4 eV off on average, and up to 0.9 and 1.2; the surface energy is untested."}, "notes": ["The band edges are the crystal's own, and leave out the face's states in the gap.", "The slab is bare and stoichiometric. A learned potential (PET-OMat) chose its cut and starting positions, from which r²SCAN relaxed it, with its middle held. A reconstruction may have been missed.", "The values leave out spin–orbit coupling.", "The remaining notes are on the crystal's structure and ground state.", "In a wide-gap oxide of Ti, V, Nb, Ta, Mo or W, the gap in r²SCAN is typically 0 to 15% below the measured edge of absorption, by our tests."], "caution": "Some of these results are doubtful; see the notes after them.", "values": {"surface_energy_J_per_m2": 0.65, "ionisation_energy_eV": 5.79, "electron_affinity_eV": 0.57, "ionisation_energy_hse06_eV": 6.51, "electron_affinity_hse06_eV": 0.44, "gap_at_face_eV": 4.56, "filled_surface_states_above_valence_top_eV": 0.25, "empty_surface_states_below_conduction_bottom_eV": 0.41, "tensile_surface_stress_averaged_over_directions_N_per_m": 1.0, "outer_atoms_move_out_from_slab_middle_A": {"O": 0.21}}, "structure": {"cell": {"a": 6.073, "c": 21.344}, "sites": [["Ba", "3a", 0, 0, 0], ["Ba", "6c", 0, 0, 0.199], ["Ta", "6c", 0, 0, 0.4055], ["O", "6c", 0, 0, 0.3193], ["O", "18h", 0.1662, 0.8338, 0.5656]], "relaxed_in": "r²SCAN", "starting_structure": "a calculated one, made by putting other elements into a structure from the Materials Project or the Crystallography Open Database and relaxing it with the learned potential PET-OMat", "slab": {"atoms": 65, "thickness_A": 23.6, "surface_cell": {"a": 6.07, "b": 7.93, "gamma": 90.0}}}, "ground_state": {"method": "r²SCAN", "program": "dft", "energy_above_hull_meV_per_atom": 51, "magnetic_order": "none"}, "notes_on_the_results": {"notes": ["Relaxing moves O atoms by up to 1.4 Å, so the values are of a face that has rearranged, and may no longer end as it was cut.", "The lowest of the face's empty states lies only 0.98 eV under the vacuum level, and so may reach well outside the face.", "The cut breaks 20.8 Ba–O (2.57 to 3.12 Å) bonds per nm², besides 4.2 Ba–O (3.52 Å) contacts, for the two new faces together."]}, "run_times": {"this_property": ["The learned potential PET-OMat, first guess at the structure, which DFT may not use (13 atoms): 10 s on 4 vCPUs (AMD EPYC).", "The learned potential PET-OMat, screening and relaxations of candidate slabs, 3 runs (at most 128 atoms): from 2.7 min (1 face) to 12 min (14 faces) on 16 vCPUs, summing to 18 min.", "r²SCAN relaxation in a fixed cell, 2 runs (9 k-points, cell with vacuum): 22 s (26 atoms, 5 steps) and 2.6 min (52 atoms, 7 steps) on 4 vCPUs (Intel Xeon).", "r²SCAN relaxation in a fixed cell (78 atoms, 9 k-points, cell with vacuum, 7 steps): 49 s on 16 vCPUs (AMD EPYC).", "r²SCAN single point, 2 runs (8 k-points, cell with vacuum): 24 s (52 atoms) and 36 s (78 atoms) on 16 vCPUs (AMD EPYC).", "r²SCAN single point, 4 runs: from 6 s (13 atoms, 4×4×4 k-mesh) to 18 s (13 atoms, 72 k-points) on 4 vCPUs (AMD EPYC), summing to 47 s.", "r²SCAN single point with band energies, 3 runs (cell with vacuum): from 16 s (39 atoms, 16 k-points, bands at 7 k-points) to 77 s (78 atoms, 8 k-points, bands at 15 k-points) on 16 vCPUs (AMD EPYC), summing to 2.8 min.", "r²SCAN single point with band energies (13 atoms, 25 k-points, bands at 1 k-point): 5 s on 4 vCPUs (AMD EPYC).", "HSE06 single point with band energies (13 atoms, 25 k-points, bands at 2 k-points): 11 s on 16 vCPUs (AMD EPYC).", "r²SCAN single point, 3 runs (cell with vacuum): from 13 s (52 atoms, 4 k-points) to 33 s (65 atoms, 12 k-points) on 16 vCPUs (AMD EPYC), summing to 69 s.", "r²SCAN single point, 3 runs (cell with vacuum): from 12 s (26 atoms, 4 k-points) to 35 s (39 atoms, 4 k-points) on 4 vCPUs (AMD EPYC), summing to 78 s.", "HSE06 single point, 3 runs (4 k-points, cell with vacuum): from 14 s (26 atoms) to 64 s (52 atoms) on 16 vCPUs (AMD EPYC), summing to 1.9 min.", "r²SCAN relaxation in a fixed cell, 3 runs (9 k-points, cell with vacuum): from 15 s (39 atoms, 5 steps) to 73 s (65 atoms, 13 steps) on 16 vCPUs (AMD EPYC), summing to 2.0 min.", "r²SCAN single point with band energies (13 atoms, 36 k-points, bands at 1 k-point): 4 s on 4 vCPUs (AMD EPYC).", "Together these used 7.9 vCPU-hours.", "These runs were for 3 cuts of its faces together."]}}